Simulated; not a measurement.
{"formula": "Sc2HfAuN", "space_group": "P4/mmm", "property": "relaxed structure and formation energy", "method": {"name": "r²SCAN", "program": "our DFT code", "known_error": "On compounds other than oxides and halides in our tests, it missed measured formation enthalpies by 0.06 eV per atom and volumes by 1.6% on average. Its competing phases and elements may have used any of our builds. Put on one zero, their energies agreed within 0.13 meV per atom in nine of ten, but about one magnetic run in fifty ended in another state."}, "notes": ["A learned potential took the relaxation's first steps, and DFT finished it. No distortion of lower symmetry was looked for, except any that an order of spins or orbitals brings, so the crystal may be unstable against one.", "The values with spin–orbit coupling rest on a further run, with no atom moved. All the others leave it out. In our tests on six compounds, our DFT code and VASP differed by 0.01 eV per atom on average in the coupling's effect on the formation energy.", "The hull is built from a list of measured and predicted phases of these elements, in the same method. Most of those were relaxed by a learned potential and then loosely by DFT, which in a few left the potential's cell as it was.", "In our tests the cohesive energies of 22 transition metals missed by 0.4 eV per atom on average, and a compound carries its elements' errors in proportion.", "The states at the Fermi level are averaged over about 0.1 eV.", "Our list of phases has no other structure of this formula, so none was compared."], "values": {"formation_energy_eV_per_atom": -1.227, "energy_above_hull_meV_per_atom": 35, "cohesive_energy_eV_per_atom": 5.75, "band_gap_eV": 0.0, "states_at_fermi_level_per_eV_per_atom": 0.41, "unenhanced_sommerfeld_coefficient_mJ_per_K2_per_mol_of_atoms": 0.96, "density_g_per_cm3": 9.51, "volume_Å3_per_atom": 16.74, "magnetic_order": "none", "formation_energy_with_spin_orbit_eV_per_atom": -1.251, "band_gap_with_spin_orbit_eV": 0.0, "dimensions_of_bonding": 3, "is_polar": false, "nearest_neighbours_Å": {"Sc–N": 2.18, "Hf–N": 2.2, "Hf–Au": 3.08}, "neighbours": {"Sc": "2 N at 2.18 Å (180° apart), 4 Sc at 3.08 Å, 4 Hf at 3.10 Å and 4 Au at 3.10 Å", "Hf": "2 N at 2.20 Å (180° apart), 4 Au at 3.08 Å and 8 Sc at 3.10 Å", "Au": "4 Hf at 3.08 Å and 8 Sc at 3.10 Å [cuboctahedron]", "N": "4 Sc at 2.18 Å and 2 Hf at 2.20 Å [NSc₄Hf₂ octahedron]"}, "lowest_mixture_of_other_formulas": [{"formula": "Sc3AuN", "space_group": "Imma", "share_of_atoms": 0.667, "formation_energy_eV_per_atom": -1.332, "structure_is_from": "OQMD"}, {"formula": "Hf3AuN", "space_group": "Cmcm", "share_of_atoms": 0.333, "formation_energy_eV_per_atom": -1.121, "structure_is_from": "OQMD"}], "energy_above_that_mixture_meV_per_atom": 35}, "structure": {"cell": {"a": 4.358, "c": 4.405}, "sites": [["Sc", "2e", 0, 0.5, 0.5], ["Hf", "1a", 0, 0, 0], ["Au", "1c", 0.5, 0.5, 0], ["N", "1b", 0, 0, 0.5]], "relaxed_in": "r²SCAN", "before_relaxation": {"source": "a calculated one from the Alexandria database", "space_group": "P4/mmm", "cell": {"a": 4.39, "c": 4.414}, "sites": [["Sc", "2e", 0, 0.5, 0.5], ["Hf", "1a", 0, 0, 0], ["Au", "1c", 0.5, 0.5, 0], ["N", "1b", 0, 0, 0.5]]}}, "notes_on_the_results": {"notes": ["The formation energy is relative to hcp Sc (ferromagnetic in r²SCAN, unlike the real metal; the moments lower that metal by about 40 meV per Sc atom), hcp Hf, fcc Au and N₂ molecules.", "No lower state came from starting with parallel spins."]}, "run_times": {"relaxation_and_ground_state": ["The learned potential PET-MAD, first guess at the structure, which DFT may not use (5 atoms): 12 s on 4 vCPUs (AMD EPYC).", "Our DFT code, r²SCAN single point, 5 runs (5 atoms): from 6 s (108 k-points, spin-polarised) to 9 s (360 k-points, spin-polarised, light settings) on 4 vCPUs (AMD EPYC), summing to 36 s.", "Our DFT code, r²SCAN relaxation (5 atoms, 432 k-points, 5 steps): 10 s on 4 vCPUs (AMD EPYC).", "Our DFT code, r²SCAN single point with band energies (5 atoms, 588 k-points, bands at 249 k-points): 10 s on 4 vCPUs (AMD EPYC).", "Our DFT code, r²SCAN single point with density of states (5 atoms, 250 k-points, 2,000-point k-mesh for the density of states): 13 s on 4 vCPUs (AMD EPYC).", "Our DFT code, r²SCAN+SOC single point with density of states (5 atoms, 250 k-points, 2,000-point k-mesh for the density of states): 8 s on 16 vCPUs (AMD EPYC).", "Together these used 7.5 vCPU-minutes."]}}